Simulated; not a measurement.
{"material": "amorphous SiO₂/largely crystalline HfO₂ with an oxide layer of 50% Hg and 50% Mo", "family": "dipole layers between amorphous silica and largely crystalline hafnia", "design": {"dopant": "Mo", "codopant": "Hg", "share": 50}, "added_cations_1e14_per_cm2": {"Hg": 3.63, "Mo": 3.63}, "method": "Learned potentials made this structure. NEP89 quenched the two films, and PET-MAD relaxed them, and then, with every mass set to 25 u, melted the middle of the stack at 5000 K, held it at 3200 K for 4.5 ps, cooled it to 1400 K in 9 ps and then to 100 K, and relaxed it. r²SCAN at 500 eV (PAW, Γ point, dipole correction) then relaxed it for up to 12 steps, towards 0.12 eV/Å. Atoms tagged 0 stayed where the potentials put them, and those tagged 2 moved as one body. The undoped stacks' and crystalline oxides' values were calculated beforehand in the DFT code, with the same PAW files. A threshold shift is the vacuum step of a blank, which is the same stack with a layer of HfO₂, less this stack's.", "check_against_measurements": "This method missed its check: for six elements, differences between mean shifts were 0.32 V off, where 0.25 was allowed and predicting no change gives 0.44. That supports a large change's direction, and not its size. The other quantities are unchecked. No measured shift was compared for Hg. No measured shift was compared for Mo.", "limits": "There is no silicon channel, gate metal or fixed charge, and the layer was put at the interface by hand. The potentials have no explicit long-range electrostatics. PET-MAD's energies favour large dipoles more than r²SCAN's do, so it probably exaggerates differences between layers. The slab's free faces can set its gap. The melt's height is fixed by an assumed volume for each oxide, which the added thickness mostly repeats.", "note": "This is one small glass. Its step scatters from glass to glass by 0.6 to 1.2 V, depending on the layer, so only the mean of many is a prediction. A state's shares are as the DFT code divides it among the atoms, and another division would give other shares.", "zero_of_the_shifts": "The blank only adds HfO₂ to HfO₂, which should shift nothing, yet its vacuum step lies 0.26 ± 0.05 V from that of the stack with no layer, for an unknown cause. So the zero of these shifts is unsure by about that much, and those from the blank were mostly more negative than the measured ones.", "threshold_shift_of_all_cells_V": {"mean": -0.669, "standard_error": 0.073, "cells": 98, "mean_from_the_stack_with_no_layer": -0.416}, "left_out_of_the_mean_because": "the gap was under 0.2 eV", "r2SCAN": {"vacuum_step_hafnia_less_silica_eV": 0.596, "slab_gap_eV": 0.056, "highest_filled_state_shares": {"Si": 0.0, "O": 0.95, "Hf": 0.05, "Mo": 0.0, "Hg": 0.0}, "lowest_empty_state_shares": {"Si": 0.04, "O": 0.42, "Hf": 0.0, "Mo": 0.0, "Hg": 0.54}, "threshold_shift_V": -2.14, "largest_force_left_eV_per_angstrom": 0.859, "dopants": {"Hg": {"effective_coordination_number": 2.02, "oxygen_bond_angstrom": 2.015, "share_of_its_oxygens_on_Si": 0.86, "share_of_its_oxygens_on_Hf": 0.0}, "Mo": {"effective_coordination_number": 3.97, "oxygen_bond_angstrom": 1.786, "share_of_its_oxygens_on_Si": 0.19, "share_of_its_oxygens_on_Hf": 0.5}}, "Si_O_Si_bridges": 43, "oxygens_on_one_Si": 10, "O_O_bonds": 0}, "structure_from_the_learned_potentials": {"cell_angstrom": [10.5, 10.5, 30.0], "elements": "Si O Si Si Si O O O O Si O O Si O O O O O Si O O Si O O Si Si O Si O Si O O O O Si O O Si O Si O O O Si Si O Si Si Si O Si O O O Si O O O O O O O O Si O O O O O Si O O Hf O Hf O O O O O O Hf O O O Hf Hf O Hf O O Hf Hf Hf O O Hf O Hf O O Hf Hf Hf O Hf O O O Hf O O Hf Hf Hf O O O O O O Hf O O Hf O O O O O O O O O O Hf O O Hf Hf O O O O O O O Mo O Mo O Hg Hg O O O O O Hg Mo Mo O Hg O O O O O", "tags": "000010011100010000011100110110011101101110000110110000111001101111001000221212122212212122222111211121122122221122122121122111222221111112111111111111111111111111111111", "positions_angstrom": [[8.664, 9.329, 6.33], [10.185, 8.838, 6.269], [7.684, 6.596, 6.183], [7.259, 2.282, 8.608], [7.362, 9.726, 13.338], [2.057, 10.131, 6.251], [5.978, 1.662, 7.815], [5.397, 5.384, 10.577], [3.826, 10.265, 14.628], [2.818, 2.4, 9.235], [9.453, 3.037, 5.336], [3.985, 9.291, 7.726], [4.941, 5.082, 6.356], [9.547, 10.164, 10.501], [10.035, 4.465, 7.585], [1.264, 8.725, 8.314], [8.048, 9.364, 7.85], [1.68, 3.224, 8.382], [7.469, 8.053, 8.649], [3.753, 8.431, 12.754], [3.288, 7.532, 9.473], [3.727, 9.546, 11.537], [6.226, 5.941, 5.84], [8.746, 0.332, 5.719], [4.19, 1.045, 13.654], [5.341, 4.415, 9.282], [8.416, 2.32, 7.493], [7.93, 10.354, 10.525], [4.199, 3.238, 9.409], [5.539, 1.998, 6.269], [4.389, 0.881, 5.999], [9.822, 6.417, 12.278], [0.88, 7.428, 10.594], [7.601, 1.291, 9.812], [3.386, 0.126, 7.04], [0.608, 2.314, 12.872], [0.258, 5.073, 9.954], [2.026, 5.938, 6.203], [7.323, 0.153, 12.029], [4.449, 8.77, 14.226], [6.82, 3.741, 9.14], [6.88, 1.986, 5.346], [7.811, 8.13, 5.581], [4.512, 8.522, 9.027], [0.859, 4.606, 8.499], [2.306, 2.24, 10.798], [2.059, 2.824, 12.38], [1.22, 8.806, 6.693], [10.07, 6.471, 10.61], [3.117, 2.229, 13.485], [9.922, 4.499, 5.956], [8.8, 5.603, 5.56], [1.813, 5.718, 7.804], [5.887, 7.891, 8.508], [9.651, 7.57, 13.397], [2.107, 4.437, 12.458], [6.007, 9.043, 13.825], [4.932, 5.23, 7.959], [3.539, 5.602, 5.737], [2.275, 9.554, 10.769], [8.791, 7.069, 9.912], [0.9, 5.006, 5.44], [4.802, 9.382, 10.351], [1.864, 8.317, 9.75], [7.312, 8.974, 10.062], [8.445, 8.579, 13.043], [4.967, 3.49, 6.045], [1.839, 7.519, 5.95], [0.832, 1.704, 20.964], [8.409, 1.913, 5.922], [7.998, 6.759, 7.797], [3.024, 1.074, 8.284], [6.249, 5.231, 23.138], [7.361, 3.481, 22.848], [4.716, 0.106, 20.577], [10.082, 10.479, 22.65], [8.76, 1.844, 20.734], [7.692, 1.732, 24.662], [9.349, 2.565, 18.438], [4.883, 1.729, 24.614], [10.081, 3.474, 22.646], [3.585, 10.478, 24.237], [8.393, 10.167, 19.419], [2.113, 10.478, 22.845], [7.362, 10.483, 22.848], [1.651, 8.699, 18.74], [0.997, 1.728, 23.127], [0.671, 5.209, 21.043], [0.999, 8.728, 23.13], [2.441, 8.73, 24.66], [2.44, 1.731, 24.653], [8.837, 3.479, 24.235], [0.999, 5.227, 23.128], [10.03, 3.436, 20.416], [6.533, 3.475, 19.052], [7.87, 0.201, 14.566], [6.25, 8.733, 23.136], [3.544, 3.941, 15.557], [9.835, 6.792, 20.565], [3.84, 2.971, 18.599], [4.833, 10.481, 22.654], [6.847, 8.845, 19.137], [2.136, 5.46, 19.388], [8.836, 10.481, 24.237], [7.694, 5.23, 24.664], [2.204, 1.613, 19.338], [10.135, 1.73, 24.606], [4.883, 5.23, 24.613], [2.111, 6.978, 22.846], [6.247, 1.732, 23.137], [6.117, 5.171, 20.918], [10.174, 1.309, 15.862], [3.586, 6.978, 24.238], [3.583, 3.478, 24.237], [9.98, 0.104, 20.527], [10.08, 6.978, 22.646], [4.883, 8.728, 24.61], [5.563, 5.169, 17.215], [2.44, 5.228, 24.659], [3.049, 10.156, 19.54], [5.866, 0.16, 18.89], [8.839, 6.979, 24.238], [7.693, 8.735, 24.664], [0.676, 0.128, 18.92], [4.875, 3.482, 20.51], [3.428, 4.785, 20.625], [4.832, 6.979, 22.653], [10.135, 5.227, 24.603], [4.832, 3.479, 22.655], [2.112, 3.48, 22.842], [10.135, 8.724, 24.606], [8.058, 7.364, 19.825], [4.409, 7.66, 15.378], [5.976, 8.983, 20.943], [3.577, 1.835, 20.81], [4.024, 7.124, 17.34], [2.626, 8.551, 17.108], [7.361, 6.982, 22.854], [7.422, 1.626, 19.168], [6.969, 5.537, 19.146], [3.062, 7.326, 19.295], [7.901, 3.036, 15.099], [6.103, 1.686, 20.957], [0.328, 8.722, 20.889], [5.518, 2.418, 16.493], [8.444, 5.954, 17.515], [0.464, 8.463, 13.776], [4.427, 3.781, 16.975], [4.19, 0.452, 12.15], [8.876, 7.393, 16.6], [1.109, 3.528, 19.09], [7.492, 4.035, 12.379], [10.372, 0.99, 11.641], [3.034, 5.392, 17.58], [0.239, 4.015, 16.323], [5.74, 7.259, 18.516], [8.789, 4.977, 20.08], [7.583, 8.521, 16.957], [0.172, 10.123, 14.868], [0.193, 2.521, 17.086], [7.02, 1.654, 15.467], [9.102, 6.899, 14.841], [3.753, 5.157, 11.663], [1.867, 1.879, 17.282], [10.291, 8.255, 17.143], [0.58, 6.858, 19.051], [5.646, 1.604, 14.096], [7.56, 1.161, 17.093]]}, "structure_after_r2SCAN": {"cell_angstrom": [10.5, 10.5, 30.0], "elements": "Si O Si Si Si O O O O Si O O Si O O O O O Si O O Si O O Si Si O Si O Si O O O O Si O O Si O Si O O O Si Si O Si Si Si O Si O O O Si O O O O O O O O Si O O O O O Si O O Hf O Hf O O O O O O Hf O O O Hf Hf O Hf O O Hf Hf Hf O O Hf O Hf O O Hf Hf Hf O Hf O O O Hf O O Hf Hf Hf O O O O O O Hf O O Hf O O O O O O O O O O Hf O O Hf Hf O O O O O O O Mo O Mo O Hg Hg O O O O O Hg Mo Mo O Hg O O O O O", "tags": "000010011100010000011100110110011101101110000110110000111001101111001000221212122212212122222111211121122122221122122121122111222221111112111111111111111111111111111111", "positions_angstrom": [[8.664, 9.329, 6.33], [10.185, 8.838, 6.269], [7.684, 6.596, 6.183], [7.259, 2.282, 8.608], [7.427, 9.582, 13.295], [2.057, 10.131, 6.251], [5.978, 1.662, 7.815], [5.393, 5.415, 10.596], [3.916, 10.158, 14.535], [2.805, 2.401, 9.241], [9.453, 3.037, 5.336], [3.985, 9.291, 7.726], [4.941, 5.082, 6.356], [9.638, 10.145, 10.428], [10.035, 4.465, 7.585], [1.264, 8.725, 8.314], [8.048, 9.364, 7.85], [1.68, 3.224, 8.382], [7.469, 8.053, 8.649], [3.736, 8.337, 12.658], [3.305, 7.498, 9.454], [3.738, 9.503, 11.509], [6.226, 5.941, 5.84], [8.746, 0.332, 5.719], [4.232, 0.972, 13.609], [5.334, 4.398, 9.274], [8.416, 2.32, 7.493], [8.03, 10.279, 10.478], [4.193, 3.262, 9.44], [5.539, 1.998, 6.269], [4.389, 0.881, 5.999], [10.134, 6.308, 12.489], [0.818, 7.412, 10.512], [7.59, 1.183, 9.735], [3.386, 0.126, 7.04], [0.612, 2.313, 12.846], [0.502, 4.933, 10.049], [2.026, 5.938, 6.203], [7.402, -0.015, 11.961], [4.488, 8.661, 14.129], [6.82, 3.734, 9.182], [6.88, 1.986, 5.346], [7.811, 8.13, 5.581], [4.512, 8.522, 9.027], [0.859, 4.606, 8.499], [2.328, 2.233, 10.802], [2.083, 2.772, 12.408], [1.22, 8.806, 6.693], [10.301, 6.189, 10.871], [3.124, 2.136, 13.482], [9.922, 4.499, 5.956], [8.8, 5.603, 5.56], [1.813, 5.718, 7.804], [5.887, 7.891, 8.508], [9.842, 7.596, 13.454], [2.103, 4.395, 12.501], [6.037, 8.828, 13.582], [4.932, 5.23, 7.959], [3.539, 5.602, 5.737], [2.312, 9.52, 10.701], [8.796, 6.298, 10.276], [0.9, 5.006, 5.44], [4.885, 9.306, 10.37], [1.873, 8.28, 9.724], [7.606, 8.734, 10.11], [8.428, 8.31, 12.903], [4.967, 3.49, 6.045], [1.839, 7.519, 5.95], [0.968, 1.846, 20.788], [8.409, 1.913, 5.922], [7.998, 6.759, 7.797], [3.024, 1.074, 8.284], [6.383, 5.362, 22.975], [7.494, 3.612, 22.684], [4.847, 0.24, 20.424], [10.216, 10.61, 22.487], [8.884, 1.965, 20.582], [7.825, 1.863, 24.498], [9.442, 2.736, 18.301], [5.016, 1.859, 24.45], [10.215, 3.605, 22.483], [3.718, 10.609, 24.074], [8.525, 10.306, 19.258], [2.246, 10.608, 22.682], [7.496, 10.614, 22.685], [1.787, 8.833, 18.574], [1.131, 1.859, 22.964], [0.816, 5.328, 20.869], [1.133, 8.859, 22.966], [2.574, 8.86, 24.496], [2.574, 1.862, 24.49], [8.97, 3.609, 24.072], [1.133, 5.358, 22.965], [10.138, 3.556, 20.276], [6.659, 3.61, 18.879], [7.88, 0.002, 14.524], [6.384, 8.863, 22.973], [3.67, 4.073, 15.331], [9.986, 6.925, 20.415], [3.986, 3.07, 18.378], [4.967, 10.612, 22.49], [6.972, 8.98, 19.008], [2.227, 5.55, 19.224], [8.97, 10.612, 24.073], [7.827, 5.36, 24.501], [2.347, 1.729, 19.159], [10.268, 1.86, 24.443], [5.017, 5.361, 24.449], [2.245, 7.109, 22.683], [6.38, 1.862, 22.974], [6.24, 5.299, 20.761], [10.249, 1.405, 15.826], [3.719, 7.108, 24.075], [3.716, 3.609, 24.074], [10.126, 0.238, 20.365], [10.213, 7.108, 22.483], [5.017, 8.859, 24.446], [5.652, 5.321, 17.028], [2.574, 5.359, 24.495], [3.189, 10.28, 19.371], [5.996, 0.285, 18.723], [8.973, 7.11, 24.074], [7.827, 8.866, 24.5], [0.815, 0.283, 18.745], [5.009, 3.604, 20.348], [3.551, 4.876, 20.417], [4.966, 7.11, 22.49], [10.268, 5.358, 24.44], [4.966, 3.61, 22.491], [2.246, 3.611, 22.678], [10.269, 8.855, 24.442], [8.238, 7.527, 19.634], [4.477, 7.542, 15.236], [6.116, 9.114, 20.782], [3.712, 1.967, 20.623], [4.151, 7.186, 17.274], [2.802, 8.668, 16.958], [7.495, 7.113, 22.69], [7.553, 1.751, 19.025], [7.12, 5.653, 19.029], [3.171, 7.408, 19.142], [8.035, 2.897, 14.692], [6.237, 1.815, 20.781], [0.479, 8.853, 20.698], [5.713, 2.64, 16.235], [8.656, 6.036, 17.454], [0.527, 8.684, 13.606], [4.53, 3.932, 16.778], [4.17, 0.417, 12.08], [9.107, 7.529, 16.654], [1.199, 3.636, 18.88], [7.105, 6.405, 11.47], [10.404, 1.011, 11.585], [3.14, 5.458, 17.423], [0.331, 4.133, 16.121], [5.887, 7.376, 18.385], [8.909, 5.122, 19.989], [7.745, 8.587, 16.818], [0.254, 10.266, 14.849], [0.318, 2.692, 16.982], [7.106, 1.666, 15.316], [9.378, 7.015, 14.908], [3.729, 5.133, 11.74], [1.997, 2.044, 17.086], [10.474, 8.556, 17.088], [0.687, 6.962, 18.857], [5.698, 1.48, 13.97], [7.721, 1.292, 16.91]]}, "run_times": ["melt and quench of 2 cells with the learned potential PET-MAD, 64 runs (168 atoms): 3,523 to 6,731 s each on 4 vCPUs (AMD EPYC, Intel Xeon).", "r²SCAN relaxation, 121 runs (168 atoms): 166 to 1,417 s each on 16 vCPUs (AMD EPYC, Intel Xeon).", "HSE06 single point, 3 runs (168 atoms): 482 to 1,076 s each on 16 vCPUs (AMD EPYC, Intel Xeon)."]}